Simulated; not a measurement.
{"kind": "the pinning of a ferroelectric domain wall by a point defect", "material": "PbTiO₃", "phase": "the tetragonal perovskite (P4mm), whose non-polar parent is cubic", "condition": "on its own relaxed lattice", "wall": "head-to-tail 90° wall on (101)", "defect": "Fe in place of Ti paired with a vacancy of O, with a charge of +1", "site": "at (0.5, 0.5, 0.5) and (0.5, 0.5, 0) of the non-polar parent's cell", "method": "Plane-wave PAW DFT at 0 K, with no applied field and no zero-point energy, in our DFT code, whose builds are named with the runs below. The main method is r²SCAN+rVV10, on whose forces the structures were relaxed. The periodic cell has 260 sites and two walls, and is 37 Å long. Its vectors are held at the clean cell's for each place. The defect repeats every 9.6 Å along the wall, one to 89 Å², and every energy is for that area. A uniform background balances its charge, with no correction. Its images make a charged sheet, whose field can attract a wall that is more polarisable than a domain. One wall was put at 7 places, 1.4 Å apart. At each, the defect began on its own site, wherever the switching had carried that, and its diffusion wasn't searched. Deep in a domain the defect lies 9.3 Å or more from either wall. Each time DFT relaxed it, the learned potential PET-MAD then relaxed 11 shaken copies, and DFT tried the lowest other forms that it found, and those from the wall's other places, if any. These walls slide easily, so each was held in place by one weighted sum of the polar shifts about it, with steps that PET-MAD proposed, and the barriers are read from those seven energies, which makes them lower bounds. At the lowest place the wall was then let go. The values in r²SCAN, PBEsol, LDA and HSE06 are single points on the main method's structures, which tend to agree better than separate relaxations would. In one test such points' barriers in the LDA and HSE06 changed by 15 mJ/m² with the cell's length, which is more than this wall's whole barrier, so those aren't given. Our DFT code's energies are on a shifted 2×2×1 k-mesh, at a cutoff of 540 eV (510 in HSE06). Its search for lower electronic states was on for each of those points, and the defect's were spin-polarised.", "numerical_checks": "For 55 cases in AlN, GaN and ZnO, a cell of 1.5 or 2 times the area, with longer columns, changed 54 bindings by 0.012 eV on average (7% of their mean size, and 0.15 eV at most, though some under 0.04 eV rose by half or more), and one by 0.22 eV, or 46% (GaN's N vacancy with a charge of +3, which took another form in the wider cell). But the barrier through the defect, less the clean wall's, fell in 46 of the 47 that have one, on average by about 100% of its mean size, and in nine enough to change its sign. For three defects in PbTiO₃, at 2.25 times the area, those two changes were 27% and 87%. For six at HfO₂'s Pbca wall, at twice the area, they were 7% and 104%, and for a charged vacancy the second changed sign. At another of HfO₂'s (010) walls three bindings fell by 8 to 38%, most for a charged vacancy that had held the wall partway through a step. So barriers, and such bindings, hold only for the cell that is named. Other walls of fluorites, and the niobates, hadn't been compared so. In 16 cases VASP's bindings on the same structures differed by 4% on average. Three times as many shaken copies changed none of 15 defects in AlN, HfO₂ and PbTiO₃ by over 1 meV, but shakes can miss a lower form altogether. Only fluorites can have had such starts, and the method says if they did. ", "series": ["The head-to-tail 90° wall on (101), in PbTiO₃, on its own relaxed lattice, with a defect at (0.5, 0.5, 0.5) and (0.5, 0.5, 0) of the non-polar parent's cell, in a supercell of 260 sites, changing the defect"], "lab_check": "No measured barrier or binding energy was found, nor any directly measured wall energy, so those are unchecked. The check on walls' widths was missed. In the main method PbTiO₃'s 90° wall has a width 2ξ of 3.5 Å, against 10 to 15 Å imaged at room temperature (65 to 77% less), and its energy of 70 mJ/m² is 40% above an estimate from those images (both as quoted in arXiv:cond-mat/0109257). Its 180° wall on SrTiO₃'s lattice goes from −90% to +90% in 1.4 cells, against 2 to 3 (arXiv:2209.01912). BaTiO₃'s 90° wall couldn't be compared, since its unstrained tetragonal phase is unstable at 0 K. PbTiO₃'s c/a is 1.086 in the main method and 1.167 in plain r²SCAN, against 1.064 at room temperature (2 and 10% more; doi:10.1107/S2052520616005114). Fe paired with an oxygen vacancy pins walls more than Nb does, as the hardening of PZT suggests (PMC5458888).", "doubts": ["Some of these results are doubtful; see the notes after them."], "frame": "The wall lies in the xy plane, with the domain A above it and B below, and a step moves it upwards, so that B grows. From the non-polar parent, A's cations are shifted against its anions towards +x, and B's towards −x, and at a 90° wall both towards +z as well. A row is a line of atoms along x.", "meanings": "The binding energy is how far the lowest of the wall's places lies below the defect deep in the domain that it prefers. It's about zero or negative for a defect that repels the wall. The highest climb is the largest rise from any place to a later one as the wall passes, where steps beyond those calculated are taken to have the clean barrier.", "binding_energy_eV": {"r²SCAN+rVV10": 0.264, "r²SCAN": 0.273, "PBEsol": 0.237, "LDA": 0.193, "HSE06": 0.295}, "energy_deep_in_B_less_that_deep_in_A_eV": {"r²SCAN+rVV10": 0.138, "r²SCAN": 0.138, "PBEsol": 0.122, "LDA": 0.235, "HSE06": 0.173}, "clean_wall's_barrier_eV": {"r²SCAN+rVV10": 0.043, "r²SCAN": 0.047, "PBEsol": 0.047}, "highest_climb_to_pass_the_defect_upwards_and_downwards_eV": {"r²SCAN+rVV10": [0.446, 0.307], "r²SCAN": [0.458, 0.32], "PBEsol": [0.406, 0.284]}, "as_the_wall_passes": {"states": ["defect deep in A", "wall 3.6 Å below the pair's middle", "wall 2.1 Å below the pair's middle", "wall 0.8 Å below the pair's middle", "wall 0.6 Å above the pair's middle", "wall 2.1 Å above the pair's middle", "wall 3.4 Å above the pair's middle", "wall 4.9 Å above the pair's middle", "defect deep in B"], "energies_eV": {"r²SCAN+rVV10": [0.0, -0.206, -0.264, -0.247, -0.155, -0.078, 0.018, 0.053, 0.138], "r²SCAN": [0.0, -0.21, -0.273, -0.256, -0.162, -0.086, 0.016, 0.049, 0.138], "PBEsol": [0.0, -0.185, -0.237, -0.217, -0.125, -0.073, 0.021, 0.042, 0.122], "LDA": [0.0, -0.16, -0.193, -0.141, 0.022, 0.149, 0.235], "HSE06": [0.0, -0.23, -0.295, -0.264, -0.084, 0.075, 0.173]}}, "in_r²SCAN+rVV10": {"clean_wall_energy_mJ_per_m2": 69, "single_domain": {"lattice_Å": {"a": 3.875, "c": 4.21}, "change_of_polarisation_as_the_wall_passes_by_Berry_phases_µC_per_cm2": 142.2}, "deep_in_A": {"Fe in place of Ti": {"distances_to_the_nearest_counter_ions_Å": [1.82, 1.98, 2.02, 2.02, 2.04, 4.14], "Bader_charge": 1.79, "moment_µB": 4.0}, "a vacancy of O": {"distances_of_the_nearest_counter_ions_from_the_empty_site_Å": [2.42, 2.57, 2.79, 2.79, 2.85, 2.85]}, "from_the_first_part_to_the_second_Å": [-1.88, 0.0, -1.76], "furthest_move_of_a_host_atom": "Ti, by 0.65 Å"}, "deep_in_B": {"Fe in place of Ti": {"distances_to_the_nearest_counter_ions_Å": [1.84, 1.87, 1.97, 1.97, 2.51, 4.1], "Bader_charge": 1.74, "moment_µB": 3.98}, "a vacancy of O": {"distances_of_the_nearest_counter_ions_from_the_empty_site_Å": [2.17, 2.19, 2.69, 2.69, 3.2, 3.2]}, "from_the_first_part_to_the_second_Å": [-1.16, 0.0, -1.83], "furthest_move_of_a_host_atom": "Ti, by 0.27 Å"}, "at_the_lowest_of_the_wall's_places": {"Fe in place of Ti": {"distances_to_the_nearest_counter_ions_Å": [1.82, 1.98, 2.02, 2.02, 2.06, 4.15], "Bader_charge": 1.78, "moment_µB": 4.0}, "a vacancy of O": {"distances_of_the_nearest_counter_ions_from_the_empty_site_Å": [2.22, 2.55, 2.81, 2.81, 2.87, 2.87]}, "from_the_first_part_to_the_second_Å": [-1.84, 0.0, -1.76], "furthest_move_of_a_host_atom": "Ti, by 0.39 Å"}}, "from_the_last_filled_level_to_the_first_empty_one_on_the_k-mesh_deep_in_A_deep_in_B_and_at_the_lowest_place_eV": {"r²SCAN+rVV10": [2.14, 1.94, 2.09], "HSE06": [3.1, 3.03, 3.17], "with_the_walls_and_no_defect": {"r²SCAN+rVV10": 2.36, "HSE06": 3.27}}, "structure_in_r²SCAN+rVV10": {"about": "The atoms within 3.9 Å of the first-named part of the defect at the lowest of the wall's places, in Å from it.", "atoms": ["Fe 0.000 0.000 0.000", "O 1.372 0.000 1.199", "O -1.685 0.000 1.035", "O -0.362 -1.938 -0.422", "O -0.362 1.938 -0.422", "O 0.993 0.000 -1.803", "Pb 2.854 1.905 0.078", "Pb 2.854 -1.905 0.078", "Pb -2.843 1.962 0.073", "Pb -2.843 -1.962 0.073", "Pb -0.183 -2.012 -2.818", "Pb -0.183 2.012 -2.818", "Pb 0.282 1.917 2.909", "Pb 0.282 -1.917 2.909", "Ti -2.697 0.000 2.741", "Ti 2.470 0.000 -2.949", "Ti -0.111 3.857 -0.084", "Ti -0.111 -3.857 -0.084"]}, "notes_on_the_results": {"doubts": ["The potential steps by 0.14 V at the wall, and the periodic cell distorts that, which can move this charged defect's energies by about 0.07 eV."]}, "run_times": ["r²SCAN+rVV10 relaxation of the unit cell in our DFT code, with starts or steps proposed by the learned potential PET-MAD, and its Berry phases (5 atoms): 31 s on 8 vCPUs (AMD EPYC).", "r²SCAN+rVV10 relaxations and elastic bands of a clean wall in our DFT code, with starts or steps proposed by the learned potential PET-MAD (65 atoms): 1,743 s on 8 vCPUs (AMD EPYC).", "r²SCAN+rVV10 single points in our DFT code, with a search for lower electronic states (65 atoms): 338 s on 8 vCPUs (AMD EPYC).", "r²SCAN+rVV10 relaxations of the clean wall in the defect's cell, in our DFT code, with starts or steps proposed by the learned potential PET-MAD (260 atoms): 2,021 s on 60 vCPUs (Intel Xeon).", "r²SCAN+rVV10 relaxations of the defect with the wall at one place, in our DFT code, with starts or steps proposed by the learned potential PET-MAD, 10 runs (259 atoms): 547 to 1,827 s each on 32 vCPUs (AMD EPYC).", "r²SCAN+rVV10 relaxations in our DFT code, where the defect's forms at the wall's places differed, from each other's: 8 s on 32 vCPUs (AMD EPYC).", "r²SCAN+rVV10 single points in our DFT code, with a search for lower electronic states, 2 runs (259 to 260 atoms): 850 to 3,994 s each on 32 vCPUs (AMD EPYC).", "r²SCAN single points in our DFT code, with a search for lower electronic states, 2 runs (259 to 260 atoms): 750 to 4,348 s each on 32 vCPUs (AMD EPYC).", "PBEsol single points in our DFT code, with a search for lower electronic states, 2 runs (259 to 260 atoms): 233 to 2,217 s each on 32 vCPUs (AMD EPYC).", "LDA single points in our DFT code, with a search for lower electronic states, 2 runs (259 to 260 atoms): 182 to 1,979 s each on 32 vCPUs (AMD EPYC).", "HSE06 single points in our DFT code, with a search for lower electronic states (260 atoms): 4,630 s on 60 vCPUs (Intel Xeon).", "HSE06 single points in our DFT code, with a search for lower electronic states (259 atoms): 922 s on one H200."]}